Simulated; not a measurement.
{"formula": "HfCl4", "space_group": "C2/c", "property": "effective masses", "method": {"name": "r²SCAN+rVV10 without spin–orbit coupling or phonons, as the bare bands' conductivity masses, averaged over each edge's carriers at 300 K", "program": "The DFT code and BoltzTraP2 26.3.1", "known_error": "In our tests against HSE06 with spin–orbit coupling, r²SCAN's mean masses were 8% off for the electrons of 12 semiconductors and 13% off for the holes of nine, which were mostly too light."}, "notes": ["A carrier's mass is the harmonic mean over directions.", "The distance to the next band is the least at one k-point, among the states within 0.1 eV of the edge.", "Coordinates of k are in the reciprocal axes of the conventional cell.", "The remaining notes are on the crystal's structure and ground state.", "The gap of a halide in r²SCAN+rVV10 is typically 25 to 35% too narrow, by our tests."], "values": {"electron_mass_mₑ": 2.3, "electron_masses_by_direction_mₑ": {"at 6° from c": 1.5, "along b": 2.7, "at 6° from the normal to the bc plane": 3.9}, "electron_density_of_states_mass_mₑ": 4.1, "effective_density_of_conduction_states_at_300_K_per_cm3": 2.1e+20, "conduction_bottom_at": "near k = (0.06, 1, −0.49)", "distance_to_the_next_conduction_band_eV": 0.0, "hole_mass_mₑ": 2.4, "hole_masses_by_direction_mₑ": {"at 4° from a": 1.6, "along b": 1.9, "at 4° from the normal to the ab plane": 11}, "hole_density_of_states_mass_mₑ": 2.9, "effective_density_of_valence_states_at_300_K_per_cm3": 1.2e+20, "valence_top_at": "zone-boundary point k = (0, 1, 0)", "distance_to_the_next_valence_band_eV": 0.0}, "structure": {"cell": {"a": 7.139, "b": 14.648, "c": 6.161, "beta": 123.63}, "sites": [["Hf", "4e", 0, 0.0822, 0.25], ["Cl", "8f", 0.2303, 0.0545, 0.7264], ["Cl", "8f", 0.2519, 0.1826, 0.2562]], "relaxed_in": "r²SCAN+rVV10", "starting_structure": "a calculated one from the Alexandria database"}, "ground_state": {"method": "r²SCAN+rVV10", "program": "dft", "energy_above_hull_meV_per_atom": 0, "magnetic_order": "none"}, "run_times": {"this_property": ["r²SCAN+rVV10 single point with band energies, 5 runs (10 atoms, 40 k-points): from 4 s (bands at 63 k-points) to 24 s (bands at 320 k-points) on 16 vCPUs, summing to 76 s.", "r²SCAN+rVV10 single point with band energies (10 atoms, 40 k-points, bands at 1 k-point): 11 s on 4 vCPUs (Intel Xeon).", "BoltzTraP2, band interpolation and Boltzmann transport (10 atoms, 8 bands, 571 irreducible k-points): 10 s on 4 vCPUs (AMD EPYC).", "Together these used 22 vCPU-minutes."]}}